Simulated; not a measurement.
{"property": "core-level binding energies and their shifts (XPS)", "surface": "Si₀.₅Ge₀.₅(100)-(2×1), with one H on each dimer atom", "species": "What this step leaves on the surface.", "step": "Ligand exchange on a hydrogen-ended face, on Si₀.₅Ge₀.₅(100)-(2×1), with one H on each dimer atom: Ti(NMe₂)₄ binds at Si–H and loses NMe₂ as HNMe₂", "equation": "Si–H* + Ti(NMe₂)₄ → Si–Ti(NMe₂)₃* + HNMe₂", "notation": "A star marks what is bound to the surface. NMe₂ is dimethylamido.", "molecules": ["Ti(NMe₂)₄, tetrakis(dimethylamido)titanium (TDMAT)", "HNMe₂, dimethylamine"], "structure_from": "r²SCAN+rVV10 in our DFT code relaxed it, after a search with a learned potential. In that functional the step's energy is -0.13 eV, where a negative one is downhill. That doesn't show that the step occurs, and the product may have lower forms.", "series": ["Core levels after a step on several surfaces: Ti(NMe₂)₄ binds at X–H and loses NMe₂ as HNMe₂, changing the surface", "Core levels after a step on Si₀.₅Ge₀.₅(100)-(2×1), with one H on each dimer atom: M(NMe₂)₄ binds at Si–H and loses NMe₂ as HNMe₂, changing the central atom M", "Core levels after a step on Si₀.₅Ge₀.₅(100)-(2×1), with one H on each dimer atom: TiL₄ binds at Si–H and loses L as HL, changing the ligand L"], "slab": "The slab was cut from the bulk crystal, with 7 atomic layers and an H-capped back. The lowest 2 layers and their H are held. Here its cell has 28 Si, 28 Ge, 41 H, Ti, 6 C and 3 N in all, on 1.22 nm², which makes 0.82 of the added species per nm². The alloy is one random arrangement, with each layer half Ge and every dimer Si–Ge, whereas Ge gathers at a real face.", "definition": "A binding energy is the energy that takes one electron out of that atom's core shell, with the other electrons relaxed and the nuclei held, as in the main line of an X-ray photoelectron spectrum (XPS). It counts from the clean face's vacuum level, with the substrate's own lines held where they are on the clean face, as spectra are aligned in practice. A measured spectrum counts from the sample's Fermi level, and so lies several eV lower, so it's the distances between the lines here, the substrate's included, that compare with one. A shift is this line less the other, so that a positive one is a higher binding energy. Its initial-state part is the change in the depth of the shell's Kohn–Sham level without a hole, and its final-state part is the rest, which is negative where the hole is better screened. Satellites, multiplets and vibrations are left out.", "method": "Plane-wave PAW DFT in VASP 6.6.1, in r²SCAN, HSE06 and PBEsol, all on that one structure, with a cutoff of 450 eV, real-space projectors, Gaussian smearing of 0.05 eV, a shifted 2×2 mesh, and the Coulomb kernel cut off across the vacuum. The PAW files are Si_GW, Ge_d, H, Ti_sv, C and N_GW. Each energy is the difference of two self-consistent total energies, with and without the hole (ΔSCF). The hole is spherical and has no spin, and the rest of the core is frozen. The runs have no spin. The electron leaves the slab. Our own classical correction turns the thin slab, with a hole in every cell, into a thick solid with one hole. It treats the hole as a charge in a layered dielectric (after Komsa and Pasquarello, Phys. Rev. Lett. 110, 095505, 2013), whose permittivity is the slab's own answer to a field in r²SCAN. With a hole the bands' fillings are held, with few or no empty bands, so VASP's warnings of too few bands and of their order are expected. The energy is minimised until a step gains under 3 meV, or for at most 16 steps (twice, if those still gain over 30), in PBEsol from the ground state's orbitals, and then in each other functional from the last one's. That aims at the state which grows out of the ground state, though where the hole pulls an empty level down, electrons can drift into it. Ge's 3d shell is in the valence, so a hole in its 3p shell stands in for one in 3d. HSE06 took one point of that mesh, plus r²SCAN's change from there to the whole mesh. Charges are Bader's, from critic2, and count the hole's own. They're only a rough guide to a shift, since a hole makes its atom's basin swell, and the border between two atoms of one element moves easily. So a species' gain of Bader electrons overstates what the hole draws from the slab, most of all where its atom is bonded to the surface. A bond here is a distance within about 0.4 Å of the sum of two covalent radii.", "scale": "The calculation gives only differences, so each functional is made to match one measured line of each element, which no shift depends on: Ti 2p3/2 at 453.8 eV from the Fermi level in titanium (as given by the X-Ray Data Booklet), with HSE06 made to match r²SCAN on TiCl4 gas instead; N 1s at 405.52 eV in NH3 gas (as given by Jana and Herbert, 2023); C 1s at 290.84 eV in CH4 gas (as given by Wang and Chong, 2025); Si 2p3/2 at 107.1 eV in SiH4 gas (our estimate from the 107.3 eV that Ozaki et al., 2016 give for Si 2p, which we take for the doublet's centre); Ge 3d5/2 at 36.85 eV in GeH4 gas (our estimate from the unresolved doublet's 36.9 eV in Perry and Jolly, 1973, on a later calibration). ", "known_errors": "Our lab check was on bare and ended faces of Si, Ge, diamond and SiC, small organic molecules on Si and Ge, and bare III–V faces. r²SCAN missed 31 measured shifts between two lines of one element in one sample by 0.12 eV on average, or 25% of their mean size (HSE06 by 0.12 eV and PBEsol by 0.14 eV), and by 0.6 at most, and had the right sign in 24 of the 25 of 0.2 eV or more. It missed 6 distances between lines of unlike elements by 0.17 eV on average, or 0.06% (HSE06 by 0.16 eV and PBEsol by 0.24 eV), and by 0.3 at most. In a change of those from one species or surface to another it missed by 0.23 eV, or 25% of the changes' mean size. That met our own marks. It had no case like this one, with such a species on this sort of substrate, so these values' errors may be larger. A transition metal's own line in a compound is less sure: r²SCAN missed 6 measured shifts of Ti, Cr, Fe and Co between gases by 0.45 eV on average, or 18% (HSE06 by 0.30 eV). The scale of Ti is set in a metallic crystal, and carries over to other materials less well. On such scales r²SCAN's binding energies of gases were off from measurements by -0.1 to +0.1 eV for Sn, -1.2 to -0.3 eV for Ti, -1.1 to -0.3 eV for Cr, +0.3 to +0.4 eV for Fe and +0.2 to +0.9 eV for Co (at most 0.3%), and no other element was tested. A distance between such a line and another element's has that error too, and shifts between like compounds should be surer. On the molecules by which we chose the PAW files, r²SCAN's shifts differed on average from those of all-electron PySCF, whose whole core relaxes, by 0.09 eV for Ti (3%; 3 molecules; 0.10 eV in the final-state part alone), 0.04 eV for N (1%; 8 molecules; 0.02 eV in the final-state part alone), 0.05 eV for C (1%; 10 molecules; 0.03 eV in the final-state part alone), 0.18 eV for Si (7%; 6 molecules; 0.11 eV in the final-state part alone) and 0.04 eV for Ge (1%; 5 molecules; 0.10 eV in the final-state part alone). In tests on a few insulators and semiconductors, a line moved by 0.03 eV on average and 0.16 at most with the holes twice as far apart, at the same coverage (21 holes, in PBEsol); by 0.03 eV on average and 0.10 at most with a thicker slab (9 holes, in PBEsol); by 0.01 eV on average and 0.08 at most with a finer k-mesh (15 holes, in PBEsol); by 0.03 eV on average and 0.13 at most with a cutoff of 600 eV and exact projectors (9 holes, in r²SCAN). Between our thin slabs of one compound, the distance of the substrate's own lines from each other varies by up to about 0.4 eV (0.7 in SrTiO₃). No shift of a surface species from a free molecule was checked against measurements, and such a one also has the error of the face's vacuum level. The lines are for this coverage, and include the field of the species in the other cells. In three PBEsol tests outside metals, a quarter of the coverage moved a line by 0.14 to 0.37 eV, or 14 to 27% of the species' change to the vacuum level. A line also depends on its structure: bonds 0.02 Å shorter moved one molecule's Hf 4f by 0.22 eV.", "substrate": {"about": "Its own lines are of a hole on one atom near the clean slab's middle, which is only 4 Å under its outermost atoms, moved by their initial-state shifts to the mean of that element's atoms there.", "binding_energy_eV": {"Si 2p3/2": {"r²SCAN": 103.95, "HSE06": 104.0, "PBEsol": 104.08}, "Ge 3d5/2": {"r²SCAN": 33.63, "HSE06": 33.68, "PBEsol": 33.69}}, "standard_deviation_of_those_atoms'_levels_in_r²SCAN_eV": {"Si": 0.18, "Ge": 0.12}, "electronic_permittivity_in_the_slab's_middle_in_r²SCAN": 12.5, "change_of_the_vacuum_level_from_the_clean_face's_in_r²SCAN_eV": -0.96}, "lines": [{"line": "Ti 2p3/2", "atom": "Ti1", "which_is": "Ti in C6H18N3Ti, bonded to 3 N, and to Si of the surface", "atoms_like_it_with_itself": 1, "bond_lengths_ang": {"N": [1.88, 1.88, 1.88], "surface Si": [2.68]}, "height_over_the_clean_face's_outermost_heavy_atom_ang": 2.7, "binding_energy_eV": {"r²SCAN": 460.21, "HSE06": 460.07, "PBEsol": 459.96}, "shifts": [{"from": "free Ti(NMe2)4's Ti bonded to 4 N", "eV": {"r²SCAN": -0.36, "HSE06": -0.5, "PBEsol": -0.34}, "initial-state_part_in_r²SCAN_eV": 1.2, "final-state_part_in_r²SCAN_eV": -1.56}], "in_r²SCAN": {"bader_charge_without_and_with_the_hole_e": [1.88, 1.53], "species'_gain_of_bader_electrons_with_the_hole": 0.49, "correction_for_the_hole's_images_already_included_eV": 2.93}}, {"line": "N 1s", "atom": "N2", "which_is": "N in C6H18N3Ti, bonded to 2 C and Ti", "atoms_like_it_with_itself": 3, "bond_lengths_ang": {"C": [1.44, 1.45], "Ti": [1.88]}, "height_over_the_clean_face's_outermost_heavy_atom_ang": 3.7, "binding_energy_eV": {"r²SCAN": 402.88, "HSE06": 402.91, "PBEsol": 403.04}, "shifts": [{"from": "free Ti(NMe2)4's N bonded to 2 C and Ti", "eV": {"r²SCAN": 0.05, "HSE06": 0.01, "PBEsol": 0.04}, "initial-state_part_in_r²SCAN_eV": 1.38, "final-state_part_in_r²SCAN_eV": -1.33}], "in_r²SCAN": {"bader_charge_without_and_with_the_hole_e": [-1.25, -1.19], "species'_gain_of_bader_electrons_with_the_hole": 0.26, "range_of_the_like_atoms'_initial-state_shifts_from_this_one_eV": [-0.02, 0.03], "correction_for_the_hole's_images_already_included_eV": 3.07}}, {"line": "C 1s", "atom": "C3", "which_is": "C in C6H18N3Ti, bonded to 3 H and N", "atoms_like_it_with_itself": 6, "bond_lengths_ang": {"H": [1.1, 1.1, 1.1], "N": [1.44]}, "height_over_the_clean_face's_outermost_heavy_atom_ang": 2.0, "binding_energy_eV": {"r²SCAN": 290.28, "HSE06": 290.29, "PBEsol": 290.21}, "shifts": [{"from": "free Ti(NMe2)4's C bonded to 3 H and N (the mean of 8 such atoms, at 290.83 eV in r²SCAN, which lie from 290.77 to 290.88)", "eV": {"r²SCAN": -0.55, "HSE06": -0.56, "PBEsol": -0.59}, "initial-state_part_in_r²SCAN_eV": 1.08, "final-state_part_in_r²SCAN_eV": -1.63}], "in_r²SCAN": {"bader_charge_without_and_with_the_hole_e": [0.35, -0.77], "species'_gain_of_bader_electrons_with_the_hole": 0.15, "range_of_the_like_atoms'_initial-state_shifts_from_this_one_eV": [-0.08, 0.06], "correction_for_the_hole's_images_already_included_eV": 2.86}}, {"line": "Si 2p3/2", "atom": "Si4", "which_is": "surface Si bonded to Si and 2 Ge, and to Ti of the species", "atoms_like_it_with_itself": 1, "bond_lengths_ang": {"Si": [2.39], "Ge": [2.43, 2.47], "species Ti": [2.68]}, "height_over_the_clean_face's_outermost_heavy_atom_ang": 0.1, "binding_energy_eV": {"r²SCAN": 103.54, "HSE06": 103.64, "PBEsol": 103.72}, "shifts": [{"from": "the substrate's own line", "eV": {"r²SCAN": -0.41, "HSE06": -0.36, "PBEsol": -0.36}, "initial-state_part_in_r²SCAN_eV": -0.42, "final-state_part_in_r²SCAN_eV": 0.01}], "in_r²SCAN": {"bader_charge_without_and_with_the_hole_e": [-0.08, -0.94], "correction_for_the_hole's_images_already_included_eV": 2.56}}], "agreement_of_the_functionals": {"shifts_whose_sign_they_agree_on": 3, "shifts_whose_sign_they_disagree_on": 0, "other_shifts_within_0.1_eV_of_zero_in_one_or_more": 1, "their_mean_span": "0.07 eV, or 21% of the shifts' mean size"}, "clean_face's_top_atoms'_binding_energies_in_r²SCAN_eV": ["Si bonded to H and 3 Ge, 0.0 Å deep: 104.17", "Si bonded to H, Si and 2 Ge, 0.1 Å deep: 104.14", "Si bonded to H, 2 Si and Ge, 0.1 Å deep: 104.13", "Si bonded to Si and 3 Ge, 1.3 Å deep: 103.95"], "structure": {"about": "In Å, with z along the outward normal. The atoms with lines are numbered, and the rest of the species and the slab's nearest atoms follow.", "cell_ang": [[11.067, 0.0, 0.0], [0.0, 11.067, 0.0], [0.0, 0.0, 25.0]], "atoms": ["Ti1 0.00 0.00 0.00", "N2 0.99 -1.27 0.98", "C3 -2.60 0.41 -0.72", "Si4 0.75 -0.13 -2.57", "C 1.64 2.12 0.86", "N 0.25 1.73 0.69", "C -0.67 2.74 1.15", "H 1.89 2.24 1.93", "H 2.31 1.36 0.44", "H 1.86 3.06 0.35", "H -1.70 2.41 1.02", "H -0.54 3.68 0.60", "H -0.51 2.96 2.22", "N -1.82 -0.40 0.19", "C -2.61 -1.23 1.06", "H -1.95 1.07 -1.31", "H -3.33 1.04 -0.19", "H -3.16 -0.22 -1.44", "H -1.96 -1.87 1.67", "H -3.21 -0.61 1.74", "H -3.30 -1.87 0.50", "C 1.98 -1.24 2.02", "C 0.64 -2.62 0.57", "H 2.18 -0.21 2.32", "H 1.63 -1.79 2.91", "H 2.92 -1.70 1.70", "H -0.11 -2.61 -0.23", "H 1.52 -3.16 0.18", "H 0.22 -3.20 1.40", "H 3.15 2.99 -1.36", "H -2.45 -2.76 -1.32", "H 3.00 -2.27 -1.32", "Si 1.66 1.57 -3.98", "Ge -1.01 -1.13 -3.91", "H 8.42 3.39 -1.30", "Ge 2.48 -1.88 -2.72", "H 5.49 0.45 -1.35", "H 0.03 -5.19 -1.38", "Si 5.21 0.84 -2.76", "Ge 8.03 3.68 -2.76", "Ge -2.02 -3.04 -2.77", "Ge 7.07 1.76 -3.94", "Si -0.29 -4.77 -2.78", "Ge 3.50 2.58 -2.80"]}, "run_times": ["the ground state of a slab in VASP, in PBEsol and then r²SCAN, with its answer to a field (107 atoms): 1,309 s on 16 vCPUs (AMD EPYC).", "the ground state of a slab in VASP, in PBEsol and then r²SCAN and then HSE06 (107 atoms): 1,392 s on 16 vCPUs (AMD EPYC).", "a core hole of a slab in VASP, in PBEsol and then r²SCAN, 4 runs (107 atoms): 362 to 789 s each on 16 vCPUs (AMD EPYC).", "a core hole of a slab in VASP, in PBEsol and then r²SCAN and then HSE06, 4 runs (107 atoms): 913 to 1,429 s each on 16 vCPUs (AMD EPYC, Intel Xeon)."]}